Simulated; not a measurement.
{"formula": "Cs4Sb2O5", "space_group": "Cm", "property": "Seebeck coefficient against doping and temperature", "of": {"carriers": "holes"}, "method": {"name": "Boltzmann equation at a constant relaxation time, on r²SCAN's bands with spin–orbit coupling and without rVV10", "program": "The DFT code and BoltzTraP2 26.3.1", "known_error": "In our only tests with gaps over 1 eV in r²SCAN, on three oxides and TiCoSb, whose gaps reach 2.2 eV, it fell short of all 14 measured coefficients, typically by a third. Our checks add no k-points between the lines that a note describes, so a value can occasionally be off by several times what they show, above all where many bands cross near an edge, as in a supercell."}, "notes": ["Each mass is that of one parabolic band with as many holes and the same conductivity or Seebeck coefficient.", "The values without an axis are for grains of all orientations side by side. In so low a symmetry the axes are the conductivity's principal ones, which are found anew at each doping and temperature.", "While one sign of carrier conducts, the coefficient depends on how the relaxation time changes with energy, and not on its length. The second set of values has scattering in proportion to the density of states, which in doped crystals missed measurements by more, nearly always falling short, and sometimes had the wrong sign.", "The highest power factor is sought among the dopings of 10¹⁷ to 10²¹ per cm³ that give the coefficient the carriers' own sign, and leave the Fermi level within 0.5 eV of the gap.", "Doping only moves the Fermi level in the static crystal's bands, which is crude at 10²¹ per cm³. Phonon drag and polarons are left out, and whether the crystal can be so doped or so heated isn't calculated.", "The remaining notes are on the crystal's structure and ground state.", "A real form can lie above another if it is made at high pressure or temperature. DFT can also misrank two forms, as r²SCAN puts rutile above anatase, and hcp Co above bcc.", "The gap in r²SCAN+rVV10 is typically 20 to 30% too narrow, by our tests."], "caution": "The crystal's structure or ground state is in some doubt; see the notes after the results.", "structure": {"cell": {"a": 10.508, "b": 6.895, "c": 8.115, "beta": 99.52}, "sites": [["Cs", "2a", 0, 0, 0], ["Cs", "2a", 0.0089, 0, 0.5127], ["Cs", "2a", 0.3316, 0, 0.3497], ["Cs", "2a", 0.6623, 0, 0.6506], ["Sb", "2a", 0.3585, 0, 0.8399], ["Sb", "2a", 0.6562, 0, 0.1825], ["O", "2a", 0.5419, 0, 0.9602], ["O", "4b", 0.0861, 0.2854, 0.287], ["O", "4b", 0.378, 0.2131, 0.6957]], "relaxed_in": "r²SCAN+rVV10", "starting_structure": "a calculated one from the Materials Project"}, "values": {"net_doping_per_cm3": [1e+18, 1e+19, 1e+20, 1e+21], "seebeck_coefficient_microvolt_per_K": {"300 K": [655, 458, 270, 106], "600 K": [730, 532, 334, 135], "900 K": [750, 552, 353, 148]}, "seebeck_coefficient_with_scattering_by_density_of_states_microvolt_per_K": {"300 K": [550, 353, 166, 51], "600 K": [666, 468, 272, 96], "900 K": [714, 515, 318, 124]}, "seebeck_coefficient_by_axis_microvolt_per_K": {"best conducting": {"300 K": [656, 459, 269, 98], "600 K": [724, 525, 327, 126], "900 K": [743, 544, 346, 140]}, "second": {"300 K": [646, 448, 260, 102], "600 K": [726, 528, 350, 152], "900 K": [764, 565, 366, 162]}, "third": {"300 K": [666, 468, 282, 124], "600 K": [746, 548, 330, 133], "900 K": [748, 550, 351, 147]}}, "conductivity_over_relaxation_time_1e18_per_ohm_m_s": {"300 K": [0.009, 0.09, 0.85, 6.5], "600 K": [0.0056, 0.056, 0.55, 4.6], "900 K": [0.004, 0.04, 0.39, 3.4]}, "conductivity_over_relaxation_time_by_axis_1e18_per_ohm_m_s": {"best conducting": {"300 K": [0.013, 0.13, 1.3, 9.8], "600 K": [0.0082, 0.082, 0.8, 6.5], "900 K": [0.0056, 0.056, 0.55, 4.6]}, "second": {"300 K": [0.0074, 0.073, 0.69, 4.9], "600 K": [0.0044, 0.044, 0.43, 3.8], "900 K": [0.0033, 0.033, 0.33, 2.9]}, "third": {"300 K": [0.0062, 0.061, 0.59, 4.9], "600 K": [0.0043, 0.043, 0.43, 3.5], "900 K": [0.0031, 0.031, 0.3, 2.5]}}, "fermi_level_below_the_valence_band_top_eV": {"300 K": [-0.13, -0.07, 0.0, 0.08], "600 K": [-0.33, -0.21, -0.09, 0.05], "900 K": [-0.55, -0.37, -0.19, 0.01]}, "conductivity_mass_in_electron_masses": {"300 K": [3.1, 3.1, 3.3, 4.3], "600 K": [5.0, 5.0, 5.1, 6.2], "900 K": [7.0, 7.0, 7.1, 8.4]}, "seebeck_mass_in_electron_masses": {"300 K": [3.5, 3.5, 3.7, 3.9], "600 K": [3.1, 3.1, 3.1, 2.6], "900 K": [2.4, 2.4, 2.4, 2.0]}, "highest_power_factor_over_relaxation_time_1e10_W_per_m_K2_s": {"300 K": 8.8, "600 K": 9.7, "900 K": 8.2}, "doping_at_that_power_factor_per_cm3": {"300 K": 5e+20, "600 K": 5e+20, "900 K": 6e+20}, "seebeck_coefficient_at_that_power_factor_microvolt_per_K": {"300 K": 160, "600 K": 192, "900 K": 201}, "gap_of_these_bands_eV": 3.11}, "ground_state": {"method": "r²SCAN+rVV10", "program": "dft", "energy_above_hull_meV_per_atom": 11, "magnetic_order": "none"}, "notes_on_the_results": {"notes": ["The bands have a gap of 3.11 eV, against a gap of 3.13 eV without spin–orbit coupling.", "Within 0.3 eV of their top, the valence bands have maxima at Γ (one valley), at a point near k = (0, 0.42, 0.5) (2 valleys, 0.06 eV lower) and at the zone-boundary point k = (1, 0, 0) (one valley, 0.17 eV lower). Here k is in the reciprocal axes of the conventional cell. Valleys with a barrier of under 15 meV between them count as one. Where two bands cross, the interpolation can make the crossing look like a valley.", "The sums count the calculated bands' states within 1.2 eV of the band edges, with BoltzTraP2's limit on the Fermi function's argument (fd._FD_XMAX) set to 60. For the second set, our script finds the mean squared velocity at each energy in bins of 0.005 meV, on up to eight randomly shifted k-meshes.", "BoltzTraP2 interpolated the bands from 816 k-points that symmetry leaves distinct, and misses further points near the edges by about 1 meV. The crystal's lattice planes lie up to 8.0 Å apart, so each k-point near a band edge was put on a line of 12 across the zone, at right angles to those planes. As a check, the sums were repeated with lines of half as many, and with a Fourier series that is smoother from one line to the next, each time with other random shifts. That changes the given tables of Seebeck coefficients and conductivities by 1% or less, with a coefficient's size taken as at least 86 μV/K and at most 500.", "The remaining notes are on the crystal's structure and ground state.", "The crystal lies 11 meV per atom above another structure of this formula, one built by analogy with a form of Rb₄Sb₂O₅, in space group Pnma."]}, "run_times": {"this_property": ["r²SCAN single point, 2 runs (11 atoms): 10 s (36 k-points) and 24 s (144 k-points) on 4 vCPUs (AMD EPYC).", "r²SCAN single point with band energies (11 atoms, 36 k-points, bands at 77 k-points): 11 s on 16 vCPUs (AMD EPYC).", "r²SCAN single point with band energies (11 atoms, 36 k-points, bands at 5 k-points): 10 s on 4 vCPUs (AMD EPYC).", "r²SCAN+SOC single point with band energies, 3 runs (11 atoms, 36 k-points): from 22 s (bands at 43 k-points) to 73 s (bands at 206 k-points) on 16 vCPUs (AMD EPYC), summing to 2.0 min.", "r²SCAN+SOC single point with band energies, 3 runs (11 atoms, 36 k-points, bands at 187 k-points): 98 s to 2.8 min each on 16 vCPUs (Intel Xeon), summing to 7.1 min.", "BoltzTraP2, band interpolation and Boltzmann transport, 3 runs (11 atoms, 20 bands): from 27 s to 44 s (both of those: 816 irreducible k-points) on 4 vCPUs (AMD EPYC), summing to 1.9 min.", "BoltzTraP2, band interpolation and search for valleys (11 atoms, 20 bands, 261 irreducible k-points): 3 s on 4 vCPUs (AMD EPYC).", "Together these used 2.6 vCPU-hours."]}}